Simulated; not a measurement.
{"formula": "VMnCoRu", "space_group": "F-43m", "property": "relaxed structure and formation energy", "method": {"name": "r²SCAN", "program": "dft", "known_error": "On magnetic metals in our tests, it missed measured formation enthalpies by 0.08 eV per atom and volumes by 2% on average. Its competing phases and elements may have used any of our builds. Put on one zero, their energies agreed within 0.13 meV per atom in nine of ten, but about one magnetic run in fifty ended in another state."}, "notes": ["A learned potential took the relaxation's first steps, and DFT finished it. No distortion of lower symmetry was looked for, except any that an order of spins or orbitals brings, so the crystal may be unstable against one.", "The hull is built from a list of measured and predicted phases of these elements, in the same method. Most of those were relaxed by a learned potential and then loosely by DFT, which in a few left the potential's cell as it was.", "In our tests the cohesive energies of 22 transition metals missed by 0.4 eV per atom on average, and a compound carries its elements' errors in proportion.", "The states at the Fermi level are averaged over about 0.1 eV.", "Our list of phases has no other structure of this formula, so none was compared.", "r²SCAN puts the magnetic metals Cr, Fe and Co too low in energy beside many of their compounds, so one that has been made can seem unstable, most of all where that element is among its competing phases. In our tests, the formation energies of CoSb, Co₂P, Zr₂Co, HfCo₂, FeGe, FeSi and Cr₃Si lay about 0.1 to 0.2 eV per atom above measured ones, but those of Pt's alloys with Cr or Fe (CrPt₃, FePt, FePt₃ and Fe₃Pt) lay about as far below.", "r²SCAN can give a metal moments that are too large, or that the real one lacks, and can choose the wrong order."], "values": {"formation_energy_eV_per_atom": -0.219, "energy_above_hull_meV_per_atom": 52, "cohesive_energy_eV_per_atom": 4.95, "band_gap_eV": 0.0, "states_at_fermi_level_per_eV_per_atom": 0.24, "unenhanced_sommerfeld_coefficient_mJ_per_K2_per_mol_of_atoms": 0.58, "density_g_per_cm3": 8.65, "volume_Å3_per_atom": 12.76, "magnetic_order": "ferromagnetic", "kind_of_order_is_decided_in_this_method": true, "net_moment_μB_per_formula_unit": 4.96, "dimensions_of_bonding": 3, "is_polar": false, "nearest_neighbours_Å": {"Mn–Co": 2.55, "V–Co": 2.55, "V–Ru": 2.55}, "neighbours": {"V": "4 Co at 2.55 Å, 4 Ru at 2.55 Å and 6 Mn at 2.94 Å", "Mn": "4 Co at 2.55 Å, 4 Ru at 2.55 Å and 6 V at 2.94 Å", "Co": "4 V at 2.55 Å, 4 Mn at 2.55 Å and 6 Ru at 2.94 Å", "Ru": "4 V at 2.55 Å, 4 Mn at 2.55 Å and 6 Co at 2.94 Å"}, "lowest_mixture_of_other_formulas": [{"formula": "V3MnRu4", "space_group": "R-3m", "share_of_atoms": 0.4, "formation_energy_eV_per_atom": -0.337, "structure_is_by_analogy": true}, {"formula": "MnCo2", "space_group": "Cmmm", "share_of_atoms": 0.3, "formation_energy_eV_per_atom": -0.151, "structure_is_from": "our own calculations"}, {"formula": "Mn2Co", "space_group": "I4/mmm", "share_of_atoms": 0.15, "formation_energy_eV_per_atom": -0.227, "structure_is_from": "our own calculations"}, {"formula": "V2Ru", "space_group": "I4/mmm", "share_of_atoms": 0.15, "formation_energy_eV_per_atom": -0.374, "structure_is_from": "OQMD"}], "energy_above_that_mixture_meV_per_atom": 52}, "structure": {"cell": {"a": 5.888}, "sites": [["V", "4a", 0, 0, 0], ["Mn", "4b", 0.5, 0.5, 0.5], ["Co", "4c", 0.25, 0.25, 0.25], ["Ru", "4d", 0.75, 0.75, 0.75]], "relaxed_in": "r²SCAN", "before_relaxation": {"source": "a calculated one from the Alexandria database", "space_group": "F-43m", "cell": {"a": 5.9}, "sites": [["V", "4a", 0, 0, 0], ["Mn", "4b", 0.5, 0.5, 0.5], ["Co", "4c", 0.25, 0.25, 0.25], ["Ru", "4d", 0.75, 0.75, 0.75]]}}, "notes_on_the_results": {"notes": ["The formation energy is relative to bcc V, antiferromagnetic δ-Mn (lower in r²SCAN than its usual form), ferromagnetic fcc Co (lower in r²SCAN than its usual form) and hcp Ru.", "Its electrons could fill whole bands, but these overlap the next by at least 1.22 eV."]}, "run_times": {"relaxation_and_ground_state": ["The learned potential PET-OMat, first guess at the structure, which DFT may not use (4 atoms): 12 s on 4 vCPUs (AMD EPYC).", "r²SCAN single point, 6 runs (spin-polarised): from 7 s (4 atoms, 1,024 k-points, light settings) to 48 s (8 atoms, 512 k-points, light settings) on 4 vCPUs (AMD EPYC), summing to 1.9 min.", "r²SCAN single point, 6 runs (spin-polarised): from 8 s (16 atoms, 256 k-points, light settings) to 34 s (16 atoms, 420 k-points) on 16 vCPUs (AMD EPYC), summing to 1.9 min.", "r²SCAN relaxation (4 atoms, 9×9×9 k-mesh, spin-polarised, 5 steps): 12 s on 4 vCPUs (AMD EPYC).", "r²SCAN relaxation, 3 runs (spin-polarised): from 12 s (4 atoms, 16×16×16 k-mesh, 4 steps) to 32 s (16 atoms, 200 k-points, 7 steps) on 16 vCPUs (AMD EPYC), summing to 56 s.", "r²SCAN single point with band energies (4 atoms, 16×16×16 k-mesh, bands at 145 k-points, spin-polarised): 20 s on 4 vCPUs (AMD EPYC).", "Together these used 56 vCPU-minutes."]}}